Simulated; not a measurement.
{"formula": "BaFeCd2H8", "space_group": "P-3m1", "property": "relaxed structure and formation energy", "method": {"name": "r²SCAN", "program": "dft", "known_error": "On compounds other than oxides and halides in our tests, it missed measured formation enthalpies by 0.06 eV per atom and volumes by 1.6% on average. Its competing phases and elements may have used any of our builds. Put on one zero, their energies agreed within 0.13 meV per atom in nine of ten, but about one magnetic run in fifty ended in another state."}, "notes": ["A learned potential took the relaxation's first steps, and DFT finished it. No distortion of lower symmetry was looked for, except any that an order of spins or orbitals brings, so the crystal may be unstable against one.", "The hull is built from a list of measured and predicted phases of these elements, in the same method. Most of those were relaxed by a learned potential and then loosely by DFT, which in a few left the potential's cell as it was.", "In our tests the cohesive energies of 22 transition metals missed by 0.4 eV per atom on average, and a compound carries its elements' errors in proportion.", "The formation energy leaves out zero-point energy, which matters with so much hydrogen.", "A label such as H1 counts that element's sites, in the structure's order.", "Our list of phases has no other structure of this formula, so none was compared.", "The gap in r²SCAN is typically 20 to 30% too narrow, by our tests.", "r²SCAN puts the magnetic metals Cr, Fe and Co too low in energy beside many of their compounds, so this crystal's energy above the hull may be too high."], "structure": {"cell": {"a": 4.698, "c": 6.891}, "sites": [["Ba", "1a", 0, 0, 0], ["Fe", "1b", 0, 0, 0.5], ["Cd", "2d", "1/3", "2/3", 0.3716], ["H", "2d", "1/3", "2/3", 0.094], ["H", "6i", 0.1504, 0.8496, 0.6421]], "relaxed_in": "r²SCAN", "before_relaxation": {"source": "a calculated one from the Alexandria database", "space_group": "P-3m1", "cell": {"a": 4.704, "c": 6.922}, "sites": [["Ba", "1a", 0, 0, 0], ["Fe", "1b", 0, 0, 0.5], ["Cd", "2d", "1/3", "2/3", 0.3691], ["H", "2d", "1/3", "2/3", 0.0905], ["H", "6i", 0.1504, 0.8496, 0.6436]]}}, "values": {"formation_energy_eV_per_atom": -0.167, "energy_above_hull_meV_per_atom": 38, "cohesive_energy_eV_per_atom": 2.46, "band_gap_eV": 1.75, "gap_is_direct": false, "least_direct_gap_eV": 1.82, "density_g_per_cm3": 5.37, "volume_Å3_per_atom": 10.98, "magnetic_order": "none", "dimensions_of_bonding": 3, "is_polar": false, "nearest_neighbours_Å": {"Fe–H": 1.57, "Cd–H": 1.91, "Ba–H": 2.75}, "neighbours": {"Ba": "12 H (6 at 2.75 and 6 at 2.79 Å) [distorted BaH₁₂ icosahedron]", "Fe": "6 H at 1.57 Å and 6 Cd at 2.85 Å [FeH₆ octahedron, angles 85 to 95°]", "Cd": "10 H (1 at 1.91, 6 at 2.35 and 3 at 2.39 Å) and 3 Fe at 2.85 Å", "H1": "1 Cd at 1.91 Å and 3 Ba at 2.79 Å", "H2": "1 Fe at 1.57 Å, 3 Cd (2 at 2.35 and 1 at 2.39 Å) and 1 Ba at 2.75 Å"}, "shortest_distances_of_other_pairs_Å": {"Cd–Cd": 3.24, "Ba–Fe": 3.45, "Ba–Cd": 3.73}, "lowest_mixture_of_other_formulas": [{"formula": "H2", "share_of_atoms": 0.455}, {"formula": "Ba2FeH6", "space_group": "Fm-3m", "share_of_atoms": 0.317, "formation_energy_eV_per_atom": -0.543, "structure_is_by_analogy": true}, {"formula": "BaCd13", "space_group": "Fm-3c", "share_of_atoms": 0.179, "formation_energy_eV_per_atom": -0.181, "structure_is_by_analogy": true}, {"formula": "Fe", "share_of_atoms": 0.048}], "energy_above_that_mixture_meV_per_atom": 38}, "notes_on_the_results": {"notes": ["Through its 12 H, Ba shares faces with 2 Fe and 6 Cd, edges with 6 Ba, and corners with 6 Cd. Through its 6 H, Fe shares faces with 2 Ba and 6 Cd. Through its 10 H, Cd shares faces with 3 Ba, 3 Fe and 3 Cd, and corners with 3 Ba and 6 Cd.", "The formation energy is relative to bcc Ba, ferromagnetic bcc Fe, hcp Cd and H₂ molecules.", "No moments survive from a start with parallel spins.", "The band gap is indirect, from L to M. The least direct gap lies at M."]}, "run_times": {"relaxation_and_ground_state": ["The learned potential PET-OMat, first guess at the structure, which DFT may not use (12 atoms): 8 s on 4 vCPUs (AMD EPYC).", "r²SCAN single point, 2 runs (12 atoms): 14 s (100 k-points, spin-polarised) and 14 s (384 k-points) on 4 vCPUs (Intel Xeon).", "r²SCAN relaxation (12 atoms, 100 k-points, 5 steps): 13 s on 4 vCPUs (Intel Xeon).", "r²SCAN single point with band energies, 3 runs (12 atoms, 100 k-points): from 10 s (bands at 37 k-points) to 12 s (bands at 35 k-points) on 4 vCPUs (Intel Xeon), summing to 34 s.", "Together these used 5.5 vCPU-minutes."]}}